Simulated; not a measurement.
{"material": "amorphous B₆₂N₂₉C₉ at 3.236 g/cm³", "family": "covalent amorphous films", "design": {"base": "B", "second": "N", "second_percent": 29, "third": "C", "third_percent": 9, "fourth": null, "fourth_percent": 0, "packing": 102}, "nominal_atomic_percent": {"B": 62.0, "C": 9.0, "N": 29.0}, "method": "One cell of this glass, which learned potentials quenched from the melt and DFT then relaxed. One cell's values scatter about the glass's. Springs hindered gas molecules from forming while it was hot, and where there is Si they also hinder any O from bonding to C or H. The density is an input. So fast a quench leaves far more dangling bonds than a real film has, and the composition may really crystallise or unmix. VASP then calculated the cells in r²SCAN+rVV10 at one k-point, without spin. A cell counts as relaxed if no force is over 0.15 eV/Å. A learned potential proposes how the ions follow a strain or a field, and directions in which it slides are pinned. That can leave one cell's modulus a fifth too high. The moduli are Voigt's averages, an upper bound. Neighbours are counted within 0.4 Å of the sum of their covalent radii but not across four-membered rings, and their means are over the atoms other than hydrogen. The mean bond length averages each kind of bond's median, and leaves out bonds to hydrogen. The formation energy is from the elements' crystals and molecules, whose runs had their own cutoff and k-meshes, with no correction. The electrons' responses are plain r²SCAN's. The spectrum is of independent electrons on a finer mesh, with the empty bands raised by HSE06's shift. The index is at 633 nm, from ε∞ in a finite field, with that spectrum's dispersion. A defect's absorption can pull a cell's index below √ε∞.", "check_against_measurements": {"summary": "Against measurements on deposited films, at their measured densities, this method's mean error, and its root-mean-square error in a change, were: Young's modulus 15% high and 31% (9 cases, and 4 with no value); index 31% high and 76% (10 cases, and 7 with no value); dielectric constant κ 4% low and 23% (13 cases, and 1 with no value). Over amorphous materials of all sorts, they were 1% high and 2% for 50 bond lengths, and 1% high and 13% for 53 coordination numbers. The index did no better than predicting no change. No formation energy or thermal conductivity was compared.", "properties": {"Young's modulus": {"bar": "missed, with an error in a change of 31%, against a bar of 22% and 143% for predicting no change", "least_change_taken_as_resolved": "37%"}, "dielectric constant κ": {"bar": "missed, with an error in a change of 23%, against a bar of 15% and 40% for predicting no change", "least_change_taken_as_resolved": "27%"}, "mean bond length": {"bar": "missed, with an error in a change of 2.7% among films, against a bar of 2% and 22% for predicting no change", "least_change_taken_as_resolved": "4%"}, "mean coordination number": {"bar": "missed, with an error in a change of 13% (15% among films), against a bar of 10% and 69% for predicting no change", "least_change_taken_as_resolved": "17%"}}, "failed": {"refractive index": "an error in a change of 76%, against a bar of 3.5% and 18% for predicting no change"}}, "atoms_in_the_cell": {"B": 63, "C": 9, "N": 29}, "density_g_per_cm3": 3.236, "mean_coordination": 4.495, "mean_bond_length_angstrom": 1.616, "formation_energy_ev_per_atom": -0.252, "pressure_gpa": 33.484, "refractive_index": 2.748, "electronic_dielectric_constant": 10.553, "hse06_gap_between_levels_at_gamma_ev": 1.402, "failures": ["It gave no ions' response. The learned potential, which proposes the ions' moves, kept sliding into other minima.", "It gave no elastic constants. The learned potential, which proposes the ions' moves, kept sliding into other minima."], "structure_from_the_learned_potential": {"cubic_cell_side_angstrom": 8.497, "positions_angstrom": {"B": [[2.13, 2.923, 2.609], [3.326, 4.8, 8.066], [8.163, 1.332, 3.132], [1.969, 7.216, 8.384], [3.223, 1.964, 3.304], [8.221, 1.744, 1.406], [6.881, 0.826, 1.943], [8.378, 0.894, 8.111], [3.748, 5.07, 5.701], [7.568, 2.377, 4.239], [5.779, 1.332, 6.016], [1.099, 8.303, 2.01], [2.244, 5.495, 2.352], [4.264, 0.075, 7.565], [3.605, 3.609, 0.753], [8.093, 8.452, 4.488], [8.386, 3.223, 6.863], [0.461, 6.232, 0.843], [4.748, 5.54, 1.924], [5.218, 7.349, 5.667], [2.183, 4.018, 7.174], [5.677, 5.334, 7.451], [6.332, 7.048, 3.378], [6.99, 3.74, 1.007], [7.523, 4.04, 4.212], [1.241, 8.258, 4.887], [3.685, 0.158, 1.463], [5.602, 4.758, 4.262], [6.163, 2.989, 3.613], [0.124, 3.307, 5.187], [3.323, 1.572, 7.942], [3.33, 6.758, 2.314], [8.453, 6.414, 3.342], [0.251, 6.793, 7.573], [4.034, 8.109, 3.47], [8.221, 0.572, 6.11], [6.573, 7.768, 7.401], [0.598, 4.229, 2.357], [1.69, 1.749, 3.772], [6.719, 4.637, 2.595], [3.305, 0.865, 4.66], [5.731, 0.813, 4.183], [1.329, 5.899, 5.599], [3.366, 7.091, 6.985], [1.673, 4.029, 4.758], [1.792, 1.898, 6.184], [3.053, 7.059, 4.3], [5.582, 1.68, 2.545], [4.477, 3.137, 7.115], [4.276, 6.751, 0.594], [7.193, 4.544, 8.071], [6.663, 6.707, 0.545], [3.554, 3.717, 3.283], [5.856, 2.34, 0.68], [7.03, 7.633, 1.973], [6.216, 8.345, 0.605], [2.642, 0.002, 7.123], [6.75, 3.9, 6.535], [1.079, 3.732, 0.591], [2.142, 1.536, 0.645], [5.687, 3.344, 2.055], [7.379, 6.153, 5.632], [5.042, 2.927, 4.918]], "C": [[7.086, 1.099, 5.041], [2.409, 7.815, 1.395], [2.029, 4.334, 3.306], [0.868, 0.471, 3.475], [0.05, 7.186, 1.98], [4.149, 1.043, 2.564], [6.958, 1.295, 0.364], [6.736, 4.812, 5.278], [8.1, 4.955, 3.126]], "N": [[8.023, 8.144, 7.293], [1.628, 6.835, 4.545], [3.177, 6.263, 8.183], [6.195, 6.558, 6.58], [0.831, 0.927, 0.834], [4.631, 1.478, 4.99], [1.324, 5.119, 1.27], [0.185, 6.077, 6.316], [0.359, 1.711, 6.897], [3.857, 6.625, 5.574], [5.694, 2.799, 6.326], [8.377, 3.21, 1.407], [0.867, 3.867, 7.703], [4.252, 4.186, 4.586], [7.79, 5.916, 8.48], [7.566, 7.058, 4.339], [2.272, 4.803, 5.867], [2.917, 2.626, 6.892], [5.718, 5.679, 3.066], [5.369, 7.866, 4.159], [5.47, 0.095, 6.714], [4.504, 2.541, 0.021], [2.271, 0.522, 5.766], [5.445, 5.883, 0.467], [4.692, 8.211, 0.49], [2.28, 2.9, 1.146], [1.416, 2.603, 4.936], [4.411, 4.643, 7.019], [4.347, 4.079, 1.999]]}}, "structure_relaxed_by_dft": {"cubic_cell_side_angstrom": 8.497, "positions_angstrom": {"B": [[2.166, 2.907, 2.647], [3.491, 4.861, 8.138], [8.161, 1.376, 3.118], [1.948, 7.212, 8.374], [3.269, 1.912, 3.359], [8.237, 1.741, 1.367], [6.905, 0.845, 1.885], [8.388, 0.907, 8.1], [3.748, 5.068, 5.72], [7.626, 2.383, 4.249], [5.795, 1.335, 5.99], [1.078, 8.288, 2.026], [2.24, 5.511, 2.394], [4.274, 0.077, 7.545], [3.598, 3.57, 0.763], [8.07, 8.442, 4.492], [8.396, 3.322, 6.894], [0.466, 6.199, 0.834], [4.749, 5.548, 1.926], [5.235, 7.36, 5.674], [2.144, 3.856, 7.041], [5.72, 5.318, 7.448], [6.316, 7.079, 3.359], [7.032, 3.695, 0.977], [7.443, 4.019, 4.199], [1.189, 8.262, 4.927], [3.639, 0.215, 1.402], [5.525, 4.89, 4.324], [6.127, 2.868, 3.641], [0.109, 3.379, 5.217], [3.334, 1.555, 7.952], [3.325, 6.765, 2.31], [8.344, 6.409, 3.275], [0.241, 6.782, 7.566], [4.035, 8.084, 3.445], [8.22, 0.576, 6.106], [6.573, 7.778, 7.418], [0.626, 4.221, 2.375], [1.704, 1.73, 3.789], [6.697, 4.634, 2.636], [3.269, 0.776, 4.674], [5.726, 0.844, 4.19], [1.318, 5.895, 5.592], [3.354, 7.077, 6.973], [1.648, 4.045, 4.776], [1.746, 1.876, 6.192], [3.052, 7.126, 4.361], [5.582, 1.639, 2.528], [4.522, 3.109, 7.109], [4.281, 6.753, 0.636], [7.209, 4.495, 8.044], [6.68, 6.687, 0.57], [3.545, 3.761, 3.289], [5.819, 2.26, 0.733], [6.992, 7.64, 1.957], [6.219, 8.312, 0.575], [2.666, 0.029, 7.153], [6.738, 3.917, 6.526], [1.123, 3.712, 0.639], [2.151, 1.506, 0.643], [5.706, 3.344, 2.065], [7.374, 6.162, 5.615], [5.038, 2.924, 4.888]], "C": [[7.105, 1.109, 5.049], [2.396, 7.801, 1.378], [2.03, 4.326, 3.326], [0.859, 0.469, 3.461], [0.042, 7.169, 1.956], [4.138, 1.015, 2.546], [6.987, 1.334, 0.331], [6.682, 4.821, 5.267], [8.079, 4.936, 3.097]], "N": [[8.028, 8.153, 7.294], [1.656, 6.87, 4.598], [3.185, 6.265, 8.162], [6.203, 6.569, 6.587], [0.832, 0.919, 0.828], [4.554, 1.472, 4.977], [1.351, 5.124, 1.302], [0.166, 6.051, 6.314], [0.368, 1.743, 6.917], [3.862, 6.628, 5.606], [5.715, 2.786, 6.32], [8.413, 3.195, 1.41], [0.975, 3.901, 7.757], [4.247, 4.208, 4.587], [7.792, 5.885, 8.494], [7.549, 7.054, 4.33], [2.287, 4.808, 5.904], [2.952, 2.613, 6.884], [5.699, 5.686, 3.09], [5.364, 7.882, 4.17], [5.465, 0.11, 6.701], [4.496, 2.508, 0.028], [2.242, 0.509, 5.794], [5.446, 5.864, 0.481], [4.667, 8.212, 0.461], [2.306, 2.876, 1.18], [1.417, 2.611, 4.945], [4.429, 4.621, 7.027], [4.345, 4.08, 1.993]]}}, "run_times": ["melt and quenches on learned NEPs in LAMMPS, and an anneal on PET-MAD-S 1.6, 6 runs (99 to 101 atoms): 3,441 to 6,813 s each on 4 vCPUs (AMD EPYC, Intel Xeon).", "r²SCAN+rVV10 relaxation in VASP, 6 runs (99 to 101 atoms): 311 to 692 s each on 16 vCPUs (AMD EPYC, Intel Xeon).", "r²SCAN response to a field in VASP, with no result: 1,878 s on 16 vCPUs (AMD EPYC).", "r²SCAN+rVV10 elastic constants in VASP, 5 runs (99 to 101 atoms): 433 to 1,294 s each on 16 vCPUs (AMD EPYC, Intel Xeon).", "HSE06 levels in VASP, 4 runs (99 to 101 atoms): 45 to 54 s each on 16 vCPUs (AMD EPYC, Intel Xeon).", "r²SCAN optical spectrum in VASP, 4 runs (99 to 101 atoms): 162 to 211 s each on 16 vCPUs (AMD EPYC, Intel Xeon).", "r²SCAN response to a field in VASP, 3 runs (99 to 101 atoms): 348 to 476 s each on 16 vCPUs (AMD EPYC, Intel Xeon).", "r²SCAN+rVV10 force constants in VASP, with no result, 2 runs: 286 to 374 s each on 16 vCPUs (AMD EPYC).", "r²SCAN+rVV10 elastic constants in VASP, with no result: 173 s on 16 vCPUs (Intel Xeon).", "r²SCAN+rVV10 force constants in VASP (99 atoms): 458 s on 16 vCPUs (AMD EPYC)."]}